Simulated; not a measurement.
{"formula": "TiVZn", "space_group": "P2_1/m", "property": "orbital make-up of the electronic states", "method": {"name": "r²SCAN, with Löwdin's projections of the states", "program": "our DFT code", "known_error": "In our tests on 61 crystals, our DFT code and VASP agreed within 0.05 eV on a centre and 1 point on a share nine times in ten, but another choice of orbitals often changes a share by 10 to 60% of itself, and typically moves a centre by 0.1 eV, or by 0.3 for an early metal's d and 0.7 for a metal's p."}, "notes": ["Our DFT code projects the states on free atoms' orbitals, made orthogonal by Löwdin's method, and our own script averages over energy, so counts and shares are approximate.", "A shell's centre is the mean energy of the middle 80% of its filled states, over all its element's atoms, and its marks are the means around their 10% and 90% points. Its count includes its share of the bonds, so a formally empty shell has one too.", "In our tests against measurement (in arXiv:1505.05245 and arXiv:2007.11150), r²SCAN put the d states of Zn and Cd 1.6 to 3.2 eV too high.", "Energies are from the Fermi level, and states are counted down to −17 eV. A shell may have gaps between its marks, so its centre is a mean and needn't be a level. Weight in a distant band can pull a mark far out, and the centre too.", "Densities of states are of both spins, and are converged to about 5%, except beside narrow peaks and in dips. Those at the Fermi level are averaged over about 0.1 eV, so beside a steep edge they take in its tail.", "The rest of the states lies in shells that aren't named, such as most elements' outer s, or in no orbital, as between the atoms. Most metals' empty p shells aren't projected on, so their neighbours' counts and shares take in part of that weight.", "The remaining notes are on the crystal's structure and ground state.", "r²SCAN can give a metal moments that are too large, or that the real one lacks, and can choose the wrong order."], "structure": {"cell": {"a": 2.81, "b": 4.318, "c": 7.423, "beta": 94.25}, "sites": [["Ti", "2e", 0.0059, 0.25, 0.2462], ["V", "2e", 0.664, 0.25, 0.5688], ["Zn", "2e", 0.462, 0.25, 0.9084]], "relaxed_in": "r²SCAN", "starting_structure": "a calculated one from the Alexandria database"}, "values": {"filled_shells": {"Ti 3d": {"electrons_per_atom": 3.1, "centre_eV": -1.53, "lower_mark_eV": -3.7, "upper_mark_eV": -0.4}, "V 3d": {"electrons_per_atom": 4.0, "centre_eV": -1.5, "lower_mark_eV": -2.7, "upper_mark_eV": -0.5}, "Zn 3d": {"electrons_per_atom": 9.9, "centre_eV": -7.31, "lower_mark_eV": -7.7, "upper_mark_eV": -6.9}}, "states_at_the_fermi_level_per_eV_per_atom": 0.45, "mean_states_per_eV_per_atom_in_ranges_from_the_fermi_level": {"−1.5 to 0 eV": 1.07, "−0.3 to 0 eV": 0.66, "0 to 0.3 eV": 0.75, "0 to 1.5 eV": 0.84}, "shares_at_the_fermi_level_percent": {"Ti 3d": 47, "V 3d": 36, "Zn 3d": 1, "the rest": 16}, "states_at_the_fermi_level_per_eV_per_atom_of_its_element": {"Ti 3d": 0.64, "V 3d": 0.49, "Zn 3d": 0.011}}, "ground_state": {"method": "r²SCAN", "program": "our DFT code", "energy_above_hull_meV_per_atom": 44, "magnetic_order": "antiferromagnetic"}, "notes_on_the_results": {"notes": ["Within 1.5 eV of the Fermi level the density of states, per eV and atom and averaged over about 0.1 eV, is highest (1.57) at −1.30 eV. It stays above half of that from −2.48 to −0.23 eV, which reaches beyond those 1.5 eV. Within 1.5 eV of the Fermi level it is lowest (0.45) at the Fermi level."]}, "run_times": {"this_property": ["Our DFT code, r²SCAN single point with density of states (12 atoms, 280 k-points, 1,620-point k-mesh for the density of states, spin-polarised): 93 s on 16 vCPUs (AMD EPYC)."]}}